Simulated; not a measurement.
{"material": "amorphous SiO₂/largely crystalline HfO₂ with an oxide layer of 75% Dy and 25% Ta", "family": "dipole layers between amorphous silica and largely crystalline hafnia", "design": {"dopant": "Dy", "codopant": "Ta", "share": 25}, "added_cations_1e14_per_cm2": {"Dy": 5.44, "Ta": 1.81}, "method": "Learned potentials made this structure. NEP89 quenched the two films, and PET-MAD relaxed them, and then, with every mass set to 25 u, melted the middle of the stack at 5000 K, held it at 3200 K for 4.5 ps, cooled it to 1400 K in 9 ps and then to 100 K, and relaxed it. r²SCAN in our DFT code at 500 eV (PAW, Γ point, dipole correction) then relaxed it for up to 12 steps, towards 0.12 eV/Å. Atoms tagged 0 stayed where the potentials put them, and those tagged 2 moved as one body. The undoped stacks' and crystalline oxides' values were calculated beforehand in our DFT code, with the same PAW files. A threshold shift is the vacuum step of a blank, which is the same stack with a layer of HfO₂, less this stack's. The learned potential is poor for open 4f shells, so it melted Y in place of Dy, and only the DFT relaxation tells the two apart. There Dy is trivalent, with its 4f electrons held in the core, so their levels are left out of the gap.", "check_against_measurements": "This method missed its check: for six elements, differences between mean shifts were 0.32 V off, where 0.25 was allowed and predicting no change gives 0.44. That supports a large change's direction, and not its size. The other quantities are unchecked. Measured with Dy alone, in other stacks: about −0.25 V from a 1 nm cap, of which an unknown share reached the interface (Van Elshocht et al., Journal of Vacuum Science and Technology B 27, 209, 2009).", "limits": "There is no silicon channel, gate metal or fixed charge, and the layer was put at the interface by hand. The potentials have no explicit long-range electrostatics. PET-MAD's energies favour large dipoles more than r²SCAN's do, so it probably exaggerates differences between layers. The slab's free faces can set its gap. The melt's height is fixed by an assumed volume for each oxide, which the added thickness mostly repeats.", "note": "This is one small glass. Its step scatters from glass to glass by 0.6 to 1.2 V, depending on the layer, so only the mean of many is a prediction. A state's shares are as our DFT code divides it among the atoms, and another division would give other shares.", "caution": "Some of these results are doubtful; see the notes after them.", "zero_of_the_shifts": "The blank only adds HfO₂ to HfO₂, which should shift nothing, yet its vacuum step lies 0.26 ± 0.05 V from that of the stack with no layer, for an unknown cause. So the zero of these shifts is unsure by about that much, and those from the blank were mostly more negative than the measured ones.", "threshold_shift_of_all_cells_V": {"mean": -0.302, "standard_error": 0.072, "cells": 127, "mean_from_the_stack_with_no_layer": -0.039}, "r2SCAN": {"vacuum_step_hafnia_less_silica_eV": -1.623, "slab_gap_eV": 3.813, "highest_filled_state_shares": {"O": 0.95, "Si": 0.02, "Hf": 0.02, "Dy": 0.02, "Ta": 0.0}, "lowest_empty_state_shares": {"O": 0.35, "Si": 0.0, "Hf": 0.11, "Dy": 0.0, "Ta": 0.54}, "threshold_shift_V": 0.103, "largest_force_left_eV_per_angstrom": 0.119, "dopants": {"Dy": {"effective_coordination_number": 5.11, "oxygen_bond_angstrom": 2.244, "share_of_its_oxygens_on_Si": 0.48, "share_of_its_oxygens_on_Hf": 0.44}, "Ta": {"effective_coordination_number": 4.55, "oxygen_bond_angstrom": 1.93, "share_of_its_oxygens_on_Si": 0.1, "share_of_its_oxygens_on_Hf": 0.6}}, "Si_O_Si_bridges": 42, "oxygens_on_one_Si": 12, "O_O_bonds": 0}, "structure_from_the_learned_potentials": {"cell_angstrom": [10.5, 10.5, 30.0], "elements": "O Si O Si O O O Si O O Si Si O O Si Si O Si O Si O O O O O O Si O O Si Si O Si O O O O O O O O O Si O Si Si Si Si O O O O O O O O Si Si O O O O Si Si O O Si O O O O Si O O Hf O Hf O O O O O O O Hf Hf O Hf O O O O O O O O O O O Hf O Hf O O O Hf Hf O Hf O Hf O O O O Hf O O O O O Hf Hf Hf O Hf O Hf O O O O O Hf Hf O Hf Hf Hf O Hf O Hf O O Dy O Dy O O O Dy Ta O Dy Dy O O O O O Ta O O Dy O", "tags": "1001101011100111000101100011100111001000000110010111100010001011001111101211211111111112221221112222222121112221222121212221111122212112222111221111111111111111111111", "positions_angstrom": [[6.541, 2.165, 12.262], [8.084, 5.656, 6.844], [2.458, 1.23, 8.04], [1.834, 0.481, 12.31], [4.026, 6.165, 10.22], [4.621, 7.228, 5.749], [2.349, 3.008, 10.115], [8.967, 0.831, 7.428], [3.644, 7.036, 12.746], [6.377, 8.472, 11.031], [2.827, 3.286, 11.617], [7.81, 8.662, 7.046], [7.625, 8.585, 8.679], [8.44, 6.387, 10.978], [2.967, 6.244, 11.461], [6.744, 9.385, 9.824], [8.011, 5.58, 8.472], [2.859, 3.557, 6.011], [8.404, 7.239, 6.517], [7.455, 5.453, 11.903], [5.014, 1.647, 7.487], [10.026, 7.559, 16.159], [0.264, 3.416, 12.943], [6.356, 9.006, 6.414], [0.539, 3.223, 8.209], [4.599, 8.04, 8.212], [5.832, 3.129, 11.129], [9.589, 4.237, 10.462], [6.553, 4.554, 10.932], [5.016, 5.669, 6.163], [3.93, 6.607, 8.639], [7.441, 0.282, 10.496], [1.224, 7.411, 9.441], [2.42, 4.816, 12.005], [9.648, 1.973, 6.48], [4.716, 5.544, 7.741], [1.064, 0.503, 10.888], [10.43, 6.488, 9.196], [6.643, 5.344, 6.079], [5.637, 10.237, 9.002], [2.336, 6.854, 8.396], [2.965, 3.714, 7.622], [6.07, 1.26, 8.634], [8.994, 1.958, 11.759], [3.43, 8.595, 13.408], [10.417, 3.417, 6.69], [4.815, 8.59, 6.683], [0.492, 7.608, 17.442], [9.85, 0.458, 8.723], [9.543, 9.331, 10.918], [1.41, 8.92, 17.06], [2.538, 1.962, 12.502], [1.718, 7.133, 10.975], [3.967, 4.629, 5.416], [7.546, 1.38, 7.986], [0.984, 8.976, 9.288], [7.699, 0.983, 11.916], [3.644, 0.997, 6.898], [3.87, 9.921, 6.468], [9.304, 4.615, 6.459], [4.418, 3.434, 11.746], [1.226, 3.705, 5.707], [9.15, 5.634, 9.679], [9.543, 3.488, 11.948], [8.76, 9.914, 6.64], [3.258, 1.998, 5.651], [0.029, 10.11, 9.954], [2.959, 9.756, 12.38], [5.814, 2.389, 9.742], [8.33, 4.357, 12.764], [0.963, 0.357, 13.656], [2.073, 2.758, 8.575], [10.176, 2.482, 18.741], [3.213, 9.102, 22.762], [8.371, 9.142, 19.298], [8.498, 7.772, 20.908], [1.46, 7.987, 23.048], [8.962, 2.744, 15.453], [6.605, 10.166, 19.326], [1.302, 10.458, 20.531], [6.378, 4.628, 19.063], [4.816, 5.195, 20.911], [3.909, 6.366, 15.495], [1.391, 3.387, 16.881], [2.899, 1.038, 20.495], [5.129, 8.847, 18.906], [3.999, 10.134, 19.776], [10.211, 0.074, 24.15], [8.46, 4.172, 24.576], [4.958, 4.171, 24.584], [1.459, 7.318, 20.85], [8.462, 1.366, 24.525], [1.463, 9.426, 24.574], [8.404, 5.27, 20.566], [7.376, 2.2, 18.69], [7.839, 9.295, 17.114], [10.21, 9.102, 22.761], [8.459, 9.424, 24.576], [4.96, 6.614, 24.527], [3.212, 5.322, 24.152], [10.208, 1.324, 22.566], [3.213, 0.071, 24.153], [1.458, 6.616, 24.519], [0.169, 4.873, 19.409], [1.456, 1.367, 24.523], [10.193, 1.101, 20.387], [8.534, 3.89, 19.043], [8.494, 10.482, 20.905], [6.711, 0.072, 24.153], [3.213, 3.852, 22.762], [8.459, 2.736, 23.05], [8.521, 2.566, 20.944], [6.707, 3.853, 22.763], [3.212, 1.325, 22.57], [4.961, 9.423, 24.58], [3.272, 6.544, 20.407], [6.705, 6.576, 22.571], [1.621, 6.481, 17.461], [6.708, 9.103, 22.76], [1.362, 2.564, 20.811], [10.21, 6.574, 22.566], [8.459, 7.987, 23.05], [6.709, 5.321, 24.154], [0.39, 9.31, 15.022], [5.01, 7.738, 20.852], [10.116, 6.471, 20.48], [5.049, 2.315, 20.827], [3.1, 7.718, 16.685], [1.463, 4.174, 24.576], [3.212, 6.575, 22.569], [4.964, 1.366, 24.529], [3.108, 2.369, 18.882], [8.462, 6.613, 24.52], [4.636, 3.775, 19.518], [6.618, 6.217, 20.459], [10.212, 3.85, 22.761], [4.96, 7.985, 23.052], [1.462, 2.736, 23.049], [10.212, 5.322, 24.15], [9.673, 10.484, 18.722], [6.968, 1.287, 20.459], [9.564, 8.561, 13.903], [4.96, 2.735, 23.053], [6.709, 1.327, 22.569], [9.915, 7.612, 18.714], [8.093, 6.91, 16.924], [8.56, 4.93, 17.438], [6.322, 9.64, 15.475], [4.925, 8.665, 14.008], [6.732, 6.535, 12.818], [2.374, 8.515, 14.658], [8.23, 8.455, 12.284], [1.399, 3.503, 18.684], [6.617, 7.256, 15.419], [7.109, 2.859, 14.508], [0.454, 2.365, 14.916], [10.331, 0.474, 15.904], [3.799, 7.302, 18.612], [4.676, 9.066, 16.939], [7.601, 10.5, 13.171], [6.864, 7.477, 18.86], [5.384, 6.414, 14.336], [2.86, 4.818, 19.359], [5.814, 4.645, 14.515], [8.585, 1.072, 17.031], [6.662, 1.206, 15.776]]}, "structure_after_r2SCAN": {"cell_angstrom": [10.5, 10.5, 30.0], "elements": "O Si O Si O O O Si O O Si Si O O Si Si O Si O Si O O O O O O Si O O Si Si O Si O O O O O O O O O Si O Si Si Si Si O O O O O O O O Si Si O O O O Si Si O O Si O O O O Si O O Hf O Hf O O O O O O O Hf Hf O Hf O O O O O O O O O O O Hf O Hf O O O Hf Hf O Hf O Hf O O O O Hf O O O O O Hf Hf Hf O Hf O Hf O O O O O Hf Hf O Hf Hf Hf O Hf O Hf O O Dy O Dy O O O Dy Ta O Dy Dy O O O O O Ta O O Dy O", "tags": "1001101011100111000101100011100111001000000110010111100010001011001111101211211111111112221221112222222121112221222121212221111122212112222111221111111111111111111111", "positions_angstrom": [[6.566, 2.269, 12.205], [8.084, 5.656, 6.844], [2.458, 1.23, 8.04], [1.816, 0.518, 12.258], [4.032, 6.194, 10.225], [4.621, 7.228, 5.749], [2.316, 3.052, 10.117], [8.967, 0.831, 7.428], [3.65, 7.125, 12.728], [6.442, 8.535, 11.056], [2.789, 3.325, 11.623], [7.81, 8.662, 7.046], [7.625, 8.585, 8.679], [8.453, 6.43, 10.966], [2.981, 6.296, 11.469], [6.775, 9.419, 9.818], [8.011, 5.58, 8.472], [2.859, 3.557, 6.011], [8.404, 7.239, 6.517], [7.44, 5.526, 11.889], [5.014, 1.647, 7.487], [10.248, 7.579, 16.012], [0.29, 3.529, 12.858], [6.356, 9.006, 6.414], [0.539, 3.223, 8.209], [4.599, 8.04, 8.212], [5.81, 3.199, 11.082], [9.551, 4.242, 10.413], [6.482, 4.658, 10.944], [5.016, 5.669, 6.163], [3.93, 6.607, 8.639], [7.477, 0.336, 10.436], [1.224, 7.411, 9.437], [2.464, 4.869, 12.032], [9.648, 1.973, 6.48], [4.716, 5.544, 7.741], [1.097, 0.562, 10.81], [10.43, 6.488, 9.196], [6.643, 5.344, 6.079], [5.637, 10.237, 9.002], [2.336, 6.854, 8.396], [2.965, 3.714, 7.622], [6.07, 1.26, 8.634], [9.007, 1.994, 11.78], [3.458, 8.7, 13.373], [10.417, 3.417, 6.69], [4.815, 8.59, 6.683], [0.632, 7.756, 17.346], [9.85, 0.458, 8.723], [9.599, 9.381, 10.996], [1.446, 9.134, 16.965], [2.466, 2.014, 12.53], [1.709, 7.149, 10.976], [3.967, 4.629, 5.416], [7.546, 1.38, 7.986], [0.984, 8.976, 9.288], [7.677, 1.062, 11.852], [3.644, 0.997, 6.898], [3.87, 9.921, 6.468], [9.304, 4.615, 6.459], [4.386, 3.398, 11.709], [1.226, 3.705, 5.707], [9.139, 5.656, 9.67], [9.536, 3.536, 11.908], [8.76, 9.914, 6.64], [3.258, 1.998, 5.651], [0.048, 10.126, 9.95], [2.989, 9.845, 12.316], [5.843, 2.438, 9.705], [8.326, 4.411, 12.718], [0.852, 0.326, 13.524], [2.073, 2.758, 8.575], [10.297, 2.749, 18.642], [3.335, 9.393, 22.643], [8.515, 9.407, 19.187], [8.628, 8.055, 20.798], [1.583, 8.278, 22.928], [9.038, 2.904, 15.355], [6.772, 10.46, 19.158], [1.459, 10.756, 20.437], [6.516, 4.917, 18.96], [4.941, 5.492, 20.784], [3.936, 6.533, 15.511], [1.473, 3.636, 16.774], [3.054, 1.333, 20.368], [5.285, 9.143, 18.742], [4.19, 10.467, 19.643], [10.334, 0.365, 24.031], [8.582, 4.463, 24.457], [5.081, 4.462, 24.464], [1.577, 7.598, 20.736], [8.585, 1.657, 24.406], [1.586, 9.717, 24.455], [8.525, 5.561, 20.464], [7.506, 2.476, 18.577], [8.052, 9.515, 17.011], [10.333, 9.393, 22.642], [8.582, 9.715, 24.457], [5.083, 6.906, 24.407], [3.335, 5.613, 24.033], [10.33, 1.616, 22.446], [3.335, 0.362, 24.034], [1.58, 6.907, 24.4], [0.289, 5.14, 19.327], [1.579, 1.658, 24.404], [10.328, 1.369, 20.279], [8.668, 4.168, 18.952], [8.614, 10.765, 20.793], [6.834, 0.363, 24.033], [3.336, 4.143, 22.642], [8.582, 3.027, 22.931], [8.63, 2.845, 20.829], [6.829, 4.144, 22.644], [3.335, 1.616, 22.451], [5.084, 9.714, 24.46], [3.392, 6.845, 20.281], [6.828, 6.867, 22.451], [1.816, 6.712, 17.449], [6.831, 9.394, 22.641], [1.489, 2.856, 20.683], [10.333, 6.865, 22.447], [8.582, 8.278, 22.931], [6.832, 5.612, 24.035], [0.287, 9.501, 15.036], [5.142, 8.034, 20.735], [10.235, 6.747, 20.371], [5.167, 2.622, 20.709], [3.218, 8.028, 16.581], [1.586, 4.465, 24.457], [3.335, 6.866, 22.45], [5.087, 1.657, 24.409], [3.225, 2.665, 18.76], [8.585, 6.904, 24.401], [4.768, 4.078, 19.393], [6.738, 6.511, 20.344], [10.334, 4.141, 22.642], [5.083, 8.276, 22.932], [1.585, 3.027, 22.93], [10.334, 5.613, 24.03], [9.835, 10.736, 18.634], [7.084, 1.559, 20.336], [9.029, 8.966, 14.305], [5.082, 3.026, 22.934], [6.832, 1.618, 22.449], [10.01, 7.823, 18.57], [8.248, 7.164, 16.806], [8.716, 5.185, 17.345], [6.652, 9.76, 15.21], [4.958, 8.762, 13.968], [6.786, 6.614, 12.845], [2.356, 8.66, 14.584], [8.23, 8.518, 12.33], [1.519, 3.779, 18.585], [6.622, 7.332, 15.436], [7.151, 2.99, 14.437], [0.547, 2.583, 14.881], [10.493, 0.717, 15.893], [3.915, 7.635, 18.514], [4.835, 9.307, 16.789], [7.466, 10.563, 13.069], [6.99, 7.754, 18.736], [5.395, 6.514, 14.348], [2.979, 5.097, 19.28], [5.794, 4.726, 14.495], [8.66, 1.291, 16.969], [6.794, 1.323, 15.684]]}, "notes_on_the_results": {"known_limit": "Where our DFT code holds a lanthanide's 4f shell in the core, it uses pslibrary's PAW files with an added f projector. That projector was set by agreement with VASP, so a repeat in VASP isn't wholly independent. "}, "run_times": ["melt and quench of 2 cells with the learned potential PET-MAD, 64 runs (166 atoms): 2,088 to 6,981 s each on 4 vCPUs (AMD EPYC, Intel Xeon).", "r²SCAN relaxation in our DFT code, 127 runs (166 atoms): 126 to 1,321 s each on 16 vCPUs (AMD EPYC, Intel Xeon).", "HSE06 single point in our DFT code, 4 runs (166 atoms): 553 to 970 s each on 16 vCPUs (AMD EPYC, Intel Xeon)."]}